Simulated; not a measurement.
{"formula": "TaPd2", "space_group": "Immm", "property": "optical response and colour of a metal", "method": {"name": "r²SCAN", "program": "dft", "known_error": "In our tests on 21 metals, its reflectance near 633 nm missed the measured one by 4 percentage points in the median, but by 19 to 28 in copper, TiN and AuAl₂, and in an earlier test by 38 in VN."}, "notes": ["The spectrum is that of independent particles, without local fields or spin–orbit coupling. The free electrons' damping isn't calculated, but taken as 0.1 eV. The transitions between bands are smeared by 0.1 eV, and their lifetimes, which would smooth peaks and dips, are left out.", "A reflectance is a flat surface's at normal incidence, and the colour is that of its mirror reflection in daylight. They and ε are means over polarisations. The film is free-standing and has that mean ε, and the sunlight is AM1.5G. The sphere is far smaller than the wavelength, and a value for a range is a mean over photon energy. The dip is the lowest clear local minimum from 390 to 750 nm, and its place is only rough.", "The lowest plasmon is taken as the first energy at which ε₁ rises through zero with an ε₂ under 2, or under 5 if that zero is sharp. The strongest peak of energy loss can lie far higher. Over 8 eV ε₁ often grazes zero, so the plasmon can be many eV wide, and another zero could have counted. Its energy hasn't been tested against measurement."], "caution": "The crystal's structure or ground state is in some doubt; see the notes after the results.", "values": {"unscreened_plasma_energy_of_free_electrons_eV": 5.55, "least_unscreened_plasma_energy_over_polarisations_eV": 3.81, "polarisation_of_plasmon_and_onset": "along a", "lowest_plasmon_eV": 10.47, "interband_onset_eV": null, "reflectance_percent": {"450 nm": 49, "550 nm": 49, "633 nm": 52, "650 nm": 52}, "permittivity_at_633_nm": {"ε1": 6.7, "ε2": 18}, "dip_in_reflectance": {"wavelength_nm": 460, "reflectance_percent": 49}, "interband_ε2": {"0.5 eV": 26, "0.75 eV": 24, "1 eV": 21, "1.25 eV": 21, "1.5 eV": 20, "2 eV": 18, "3 eV": 19, "5 eV": 12}, "colour_CIELAB": {"L*": 76, "a*": 1, "b*": 0, "C*": 1}, "sunlight_absorbed_by_an_opaque_piece_percent": 44, "daylight_through_a_10_nm_film_percent": 22, "width_of_hyperbolic_range_eV": 0.0, "absorption_of_a_small_sphere_in_water_um2_per_um3": {"400 to 700 nm": 11, "700 to 1350 nm": 5.4}, "mean_interband_ε2_from_800_to_2500_nm": 22}, "structure": {"cell": {"a": 2.881, "b": 3.83, "c": 8.447}, "sites": [["Ta", "2a", 0, 0, 0], ["Pd", "4i", 0, 0, 0.335]], "relaxed_in": "r²SCAN", "starting_structure": "a measured one from the Crystallography Open Database"}, "ground_state": {"method": "r²SCAN", "program": "dft", "energy_above_hull_meV_per_atom": 0, "magnetic_order": "none"}, "notes_on_the_results": {"notes": ["The free electrons' plasma energy is 5.55 eV (6.5 along a, 6.0 along b and 3.8 along c). The plasmon is given for light polarised along a, where the crystal conducts best. That polarisation's ε₁ first rises through zero at 1.77 eV, but with an ε₂ of 22 that is too damped to count as a plasmon. The lowest zero that is sharp, or has little loss, is the plasmon at 10.47 eV.", "Up to 8 eV, the mean ε₂ of the transitions between bands has a local peak of 23 at 3.6 eV. For light polarised along a, the ε₂ of the transitions between bands is already over 1 at 0.3 eV, the lowest energy that is looked at, so no onset is given. A clear window, in which it stays under 1 just above the plasmon, is looked for only where the plasmon lies under 5 eV.", "At 633 nm, by axis, ε is 1.4 + 22i along a, −2.6 + 14i along b and 21 + 17i along c. Depending on the polarisation, it reflects 54% along a, 52% along b and 48% along c, a contrast of 6 points.", "The absorption of a small sphere of it in water has no strong, clear peak between 0.5 and 5 eV, but rises to 45 μm² per μm³ by 5 eV. The sphere's plasmon needs ε₁ near −3.5 and a small ε₂.", "From 0.93 eV to 2.06 eV, ε₁ is negative for one polarisation and positive for another, and that is the widest of several such stretches. But to count as hyperbolic it has to be larger in size than ε₂ in both, and no such range is 0.05 eV wide. Within that stretch it comes nearest at 1.84 eV, where ε is 0.69 + 22i along a, −4.9 + 18i along b and 20 + 15i along c.", "The remaining notes are on the crystal's structure and ground state.", "Learned potentials relaxed some other structures of this formula and put them higher, and DFT didn't calculate them, so one may still be lower."]}, "run_times": {"this_property": ["r²SCAN single point with independent-particle optics (3 atoms, 1,280 k-points, 30 empty bands): 4.8 min on 4 vCPUs (AMD EPYC)."]}}